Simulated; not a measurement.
{"formula": "CaInAlF6", "space_group": "P312", "property": "infrared spectrum", "method": {"name": "r²SCAN, from the harmonic vibrations at Γ and the Born charges", "program": "dft", "known_error": "In our tests of r²SCAN on 200 measured infrared and Raman lines of 41 crystals, half of the frequencies were within 1.6% and nine in ten within 7%, soft ones worst, but no intensity was compared with a measurement."}, "notes": ["By symmetry, the optical modes are 3A1, seen in Raman spectra alone; 5A2, seen in infrared spectra alone; and 8E, seen in both Raman and infrared spectra.", "Only a few kinds of bond are examined in naming a mode's motion, so it may also stretch others.", "The lines are at their harmonic, transverse frequencies. Stability away from Γ wasn't calculated. Intensities are areas, averaged over directions and for a mole of the formula as it's written. A relative one has the largest as 100, and is null where symmetry forbids the line. Brackets give the direction of the field that is absorbed. Only the main shares of the kinetic energy are given.", "The remaining notes are on the crystal's structure and ground state.", "The gap of a halide in r²SCAN is typically 25 to 35% too narrow, by our tests."], "structure": {"cell": {"a": 5.573, "c": 5.645}, "sites": [["Ca", "1a", 0, 0, 0], ["In", "1d", "1/3", "2/3", 0.5], ["Al", "1e", "2/3", "1/3", 0], ["F", "6l", 0.3904, 0.0725, 0.8172]], "relaxed_in": "r²SCAN", "starting_structure": "a calculated one from the Alexandria database"}, "values": {"infrared_active_lines": 13, "strongest_line_cm-1": 560, "its_intensity_km_per_mol": 938, "total_intensity_km_per_mol": 2885, "highest_polar_longitudinal_frequency_cm-1": 635, "lines": [{"frequency_cm-1": 41, "symmetry": "A2 (∥ c)", "relative_intensity": 8, "raman_active": false, "kinetic_energy": "F 55%, In 36%"}, {"frequency_cm-1": 56, "symmetry": "E (⊥ c)", "relative_intensity": 10, "raman_active": true, "kinetic_energy": "In 61%, F 27%"}, {"frequency_cm-1": 77, "symmetry": "A2 (∥ c)", "relative_intensity": 3, "raman_active": false, "kinetic_energy": "F 49%, Ca 27%, In 24%"}, {"frequency_cm-1": 121, "symmetry": "E (⊥ c)", "relative_intensity": 0, "raman_active": true, "kinetic_energy": "F 97%", "motion": "turns AlF₆ groups"}, {"frequency_cm-1": 198, "symmetry": "A2 (∥ c)", "relative_intensity": 8, "raman_active": false, "kinetic_energy": "Ca 45%, F 42%"}, {"frequency_cm-1": 218, "symmetry": "A1", "relative_intensity": null, "raman_active": true, "kinetic_energy": "F 100%", "motion": "bends AlF₆ groups"}, {"frequency_cm-1": 242, "symmetry": "E (⊥ c)", "relative_intensity": 5, "raman_active": true, "kinetic_energy": "F 89%", "motion": "bends AlF₆ groups"}, {"frequency_cm-1": 273, "symmetry": "E (⊥ c)", "relative_intensity": 46, "raman_active": true, "kinetic_energy": "F 62%, Ca 37%"}, {"frequency_cm-1": 350, "symmetry": "E (⊥ c)", "relative_intensity": 0, "raman_active": true, "kinetic_energy": "F 99%", "motion": "stretches Al–F antisymmetrically"}, {"frequency_cm-1": 358, "symmetry": "E (⊥ c)", "relative_intensity": 8, "raman_active": true, "kinetic_energy": "F 69%, Ca 23%", "motion": "bends AlF₆ groups"}, {"frequency_cm-1": 402, "symmetry": "A1", "relative_intensity": null, "raman_active": true, "kinetic_energy": "F 100%", "motion": "bends AlF₆ groups"}, {"frequency_cm-1": 403, "symmetry": "A2 (∥ c)", "relative_intensity": 11, "raman_active": false, "kinetic_energy": "F 82%", "motion": "bends AlF₆ groups"}, {"frequency_cm-1": 406, "symmetry": "E (⊥ c)", "relative_intensity": 39, "raman_active": true, "kinetic_energy": "F 83%", "motion": "bends AlF₆ groups"}, {"frequency_cm-1": 521, "symmetry": "A1", "relative_intensity": null, "raman_active": true, "kinetic_energy": "F 100%", "motion": "stretches Al–F symmetrically"}, {"frequency_cm-1": 539, "symmetry": "A2 (∥ c)", "relative_intensity": 67, "raman_active": false, "kinetic_energy": "Al 65%, F 34%", "motion": "stretches Al–F antisymmetrically"}, {"frequency_cm-1": 560, "symmetry": "E (⊥ c)", "relative_intensity": 100, "raman_active": true, "kinetic_energy": "Al 65%, F 34%", "motion": "stretches Al–F antisymmetrically"}]}, "ground_state": {"method": "r²SCAN", "program": "dft", "energy_above_hull_meV_per_atom": 85, "magnetic_order": "none"}, "notes_on_the_results": {"notes": ["The Born charges, as means over directions and each element's atoms, are 2.38 for Ca, 1.69 for In, 3.00 for Al and −1.18 for F. A line's dipole needn't follow from the mean Born charges, since their principal values run from −1.68 to −0.71 for F."]}, "run_times": {"this_property": ["r²SCAN DFPT Γ-point phonons, permittivity and Born charges with their ground state (9 atoms, 4×4×4 k-mesh, further k-points of its own for the field's response): 11 s on 16 vCPUs (AMD EPYC)."]}}